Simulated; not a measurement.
{"formula": "La4Ru3C5", "space_group": "C2/m", "property": "optical response and colour of a metal", "method": {"name": "r²SCAN", "program": "dft", "known_error": "In our tests on 21 metals, its reflectance near 633 nm missed the measured one by 4 percentage points in the median, but by 19 to 28 in copper, TiN and AuAl₂, and in an earlier test by 38 in VN."}, "notes": ["The spectrum is that of independent particles, without local fields or spin–orbit coupling. The free electrons' damping isn't calculated, but taken as 0.1 eV. The transitions between bands are smeared by 0.1 eV, and their lifetimes, which would smooth peaks and dips, are left out.", "A reflectance is a flat surface's at normal incidence, and the colour is that of its mirror reflection in daylight. They and ε are means over polarisations. The film is free-standing and has that mean ε, and the sunlight is AM1.5G. The sphere is far smaller than the wavelength, and a value for a range is a mean over photon energy.", "r²SCAN misplaces the f levels of La, so the transitions from or to them are unreliable.", "The lowest plasmon is taken as the first energy at which ε₁ rises through zero with an ε₂ under 2, or under 5 if that zero is sharp. The strongest peak of energy loss can lie far higher. Over 8 eV ε₁ often grazes zero, so the plasmon can be many eV wide, and another zero could have counted. Its energy hasn't been tested against measurement."], "values": {"unscreened_plasma_energy_of_free_electrons_eV": 1.86, "least_unscreened_plasma_energy_over_polarisations_eV": 1.03, "polarisation_of_plasmon_and_onset": "in the direction in which the crystal conducts best", "lowest_plasmon_eV": 10.58, "interband_onset_eV": null, "reflectance_percent": {"450 nm": 44, "550 nm": 44, "633 nm": 48, "650 nm": 48}, "permittivity_at_633_nm": {"ε1": 3.8, "ε2": 15}, "interband_ε2": {"0.5 eV": 62, "0.75 eV": 38, "1 eV": 22, "1.25 eV": 19, "1.5 eV": 15, "2 eV": 15, "3 eV": 11, "5 eV": 6.7}, "colour_CIELAB": {"L*": 73, "a*": 2, "b*": 1, "C*": 3}, "sunlight_absorbed_by_an_opaque_piece_percent": 50, "daylight_through_a_10_nm_film_percent": 31, "width_of_hyperbolic_range_eV": 0.0, "absorption_of_a_small_sphere_in_water_um2_per_um3": {"400 to 700 nm": 17, "700 to 1350 nm": 6.4}, "mean_interband_ε2_from_800_to_2500_nm": 28}, "structure": {"cell": {"a": 12.065, "b": 4.003, "c": 9.916, "beta": 114.46}, "sites": [["La", "4i", 0.1003, 0, 0.3955], ["La", "4i", 0.2583, 0, 0.8363], ["Ru", "2a", 0, 0, 0], ["Ru", "4i", 0.4525, 0, 0.173], ["C", "2b", 0, 0.5, 0], ["C", "4i", 0.309, 0, 0.3863], ["C", "4i", 0.3872, 0, 0.3225]], "relaxed_in": "r²SCAN", "starting_structure": "a calculated one from the Alexandria database"}, "ground_state": {"method": "r²SCAN", "program": "dft", "energy_above_hull_meV_per_atom": 77, "magnetic_order": "none"}, "notes_on_the_results": {"notes": ["The free electrons' plasma energy is 1.86 eV (2.3 along b, 2.0 at 8° from c and 1.0 nearly perpendicular to the bc plane). The plasmon is given for light polarised in the direction in which the crystal conducts best. That polarisation's ε₁ first rises through zero at 2.14 eV, but with an ε₂ of 8.9 that is too damped to count as a plasmon. The lowest zero that is sharp, or has little loss, is the plasmon at 10.58 eV.", "For light polarised in the direction in which the crystal conducts best, the ε₂ of the transitions between bands is already over 1 at 0.3 eV, the lowest energy that is looked at, so no onset is given. A clear window, in which it stays under 1 just above the plasmon, is looked for only where the plasmon lies under 5 eV.", "At 633 nm, by axis, ε is −1.6 + 11i along b, 0.12 + 17i at 13° from c and 13 + 17i at 37° from a. Depending on the polarisation, the reflectance runs from 46 to 50%, a contrast of 4 points.", "The absorption of a small sphere of it in water has no strong, clear peak between 0.5 and 5 eV, but rises to 60 μm² per μm³ by 5 eV. The sphere's plasmon needs ε₁ near −3.5 and a small ε₂.", "From 2.63 eV to 5.96 eV, ε₁ is negative for one polarisation and positive for another, and that is the widest of several such stretches. But to count as hyperbolic it has to be larger in size than ε₂ in both, and no such range is 0.05 eV wide. Within that stretch it comes nearest at 3.16 eV, where ε is −4.0 + 12i at 18° from a and 4.2 + 10i at 42° from c."]}, "run_times": {"this_property": ["r²SCAN single point with independent-particle optics (12 atoms, 288 k-points, 184 bands, k·p interpolation between the k-points): 37 s on 16 vCPUs (AMD EPYC)."]}}